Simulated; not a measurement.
{"formula": "SrPtIn4", "space_group": "Pmma", "property": "orbital make-up of the electronic states", "method": {"name": "r²SCAN, with Löwdin's projections of the states", "program": "our DFT code", "known_error": "In our tests on 61 crystals, our DFT code and VASP agreed within 0.05 eV on a centre and 1 point on a share nine times in ten, but another choice of orbitals often changes a share by 10 to 60% of itself, and typically moves a centre by 0.1 eV, or by 0.3 for an early metal's d and 0.7 for a metal's p."}, "notes": ["Our DFT code projects the states on free atoms' orbitals, made orthogonal by Löwdin's method, and our own script averages over energy, so counts and shares are approximate.", "A shell's centre is the mean energy of the middle 80% of its filled states, over all its element's atoms, and its marks are the means around their 10% and 90% points. Its count includes its share of the bonds, so a formally empty shell has one too.", "Energies are from the Fermi level, and states are counted down to −12 eV, or −17 for In 5s and In 5p. A shell may have gaps between its marks, so its centre is a mean and needn't be a level. Weight in a distant band can pull a mark far out, and the centre too.", "Densities of states are of both spins, and are converged to about 5%, except beside narrow peaks and in dips. Those at the Fermi level are averaged over about 0.1 eV, so beside a steep edge they take in its tail.", "The rest of the states lies in shells that aren't named, such as most elements' outer s, or in no orbital, as between the atoms. Most metals' empty p shells aren't projected on, so their neighbours' counts and shares take in part of that weight.", "The empty d shell of Sr is projected on for the shares, and not for the counts.", "The d shell of Sr is wide enough to take in part of the neighbours' states, so its weight at the Fermi level can be too high.", "These states are calculated without spin–orbit coupling, which would split In 5p and Pt 5d."], "values": {"filled_shells": {"Pt 5d": {"electrons_per_atom": 9.0, "centre_eV": -3.91, "lower_mark_eV": -5.3, "upper_mark_eV": -2.4}, "In 5s": {"electrons_per_atom": 1.2, "centre_eV": -5.82, "lower_mark_eV": -9.0, "upper_mark_eV": -1.8}, "In 5p": {"electrons_per_atom": 2.2, "centre_eV": -3.44, "lower_mark_eV": -7.7, "upper_mark_eV": -0.9}}, "states_at_the_fermi_level_per_eV_per_atom": 0.35, "mean_states_per_eV_per_atom_in_ranges_from_the_fermi_level": {"−1.5 to 0 eV": 0.32, "−0.3 to 0 eV": 0.28, "0 to 0.3 eV": 0.36, "0 to 1.5 eV": 0.49}, "shares_at_the_fermi_level_percent": {"In 5p": 41, "In 5s": 27, "Pt 5d": 14, "Sr 4d": 12, "the rest": 7}, "states_at_the_fermi_level_per_eV_per_atom_of_its_element": {"Sr 4d": 0.25, "Pt 5d": 0.29, "In 5s": 0.14, "In 5p": 0.21}}, "structure": {"cell": {"a": 8.533, "b": 4.433, "c": 7.872}, "sites": [["Sr", "2e", 0.25, 0, 0.3958], ["Pt", "2e", 0.25, 0, 0.8002], ["In", "2a", 0, 0, 0], ["In", "2f", 0.25, 0.5, 0.0624], ["In", "4j", 0.0623, 0.5, 0.6951]], "relaxed_in": "r²SCAN", "starting_structure": "a calculated one from the Alexandria database"}, "ground_state": {"method": "r²SCAN", "program": "our DFT code", "energy_above_hull_meV_per_atom": 59, "magnetic_order": "none"}, "notes_on_the_results": {"notes": ["Within 1.5 eV of the Fermi level the density of states, per eV and atom and averaged over about 0.1 eV, is highest (0.63) at +1.10 eV. Within 1.5 eV of the Fermi level it is lowest (0.16) at −0.45 eV.", "The remaining notes are on the crystal's structure and ground state.", "The crystal lies 59 meV per atom above another structure of this formula, one from the Materials Project in space group Cmcm."]}, "run_times": {"this_property": ["Our DFT code, r²SCAN single point with density of states, 2 runs (12 atoms, 160 k-points, 1,080-point k-mesh for the density of states): 51 to 67 s each on 16 vCPUs (Intel Xeon).", "Of these, the runs added for the analysis of the shells (methods run: r²SCAN) used 14 vCPU-minutes.", "Of these, the runs added for the analysis of the Fermi level (methods run: r²SCAN) used 18 vCPU-minutes.", "A calculation may also rest on runs that weren't added for it."]}}